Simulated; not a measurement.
{"formula": "BaSr2Pd9", "space_group": "R-3m", "property": "relaxed structure and formation energy", "method": {"name": "r²SCAN", "program": "dft", "known_error": "On alloys and other crystals with few anions or none in our tests, it missed measured formation enthalpies by 0.05 eV per atom and volumes by 1.5% on average. Its competing phases and elements may have used any of our builds. Put on one zero, their energies agreed within 0.13 meV per atom in nine of ten, but about one magnetic run in fifty ended in another state."}, "notes": ["A learned potential took the relaxation's first steps, and DFT finished it. No distortion of lower symmetry was looked for, except any that an order of spins or orbitals brings, so the crystal may be unstable against one.", "The hull is built from a list of measured and predicted phases of these elements, in the same method. Most of those were relaxed by a learned potential and then loosely by DFT, which in a few left the potential's cell as it was.", "In our tests the cohesive energies of 22 transition metals missed by 0.4 eV per atom on average, and a compound carries its elements' errors in proportion.", "The states at the Fermi level are averaged over about 0.1 eV.", "A label such as Pd1 counts that element's sites, in the structure's order.", "The formation energy is relative to bcc Ba, fcc Sr (ferromagnetic in r²SCAN, unlike the real metal; the moments lower that metal by about 8 meV per Sr atom) and fcc Pd (ferromagnetic in r²SCAN, unlike the real metal; the moments lower that metal by about 10 meV per Pd atom).", "Our list of phases has no other structure of this formula, so none was compared."], "structure": {"cell": {"a": 5.518, "c": 26.879}, "sites": [["Ba", "3a", 0, 0, 0], ["Sr", "6c", 0, 0, 0.14], ["Pd", "3b", 0, 0, 0.5], ["Pd", "6c", 0, 0, 0.3323], ["Pd", "18h", 0.1661, 0.8339, 0.2494]], "relaxed_in": "r²SCAN", "before_relaxation": {"source": "a calculated one from the Alexandria database", "space_group": "R-3m", "cell": {"a": 5.583, "c": 27.11}, "sites": [["Ba", "3a", 0, 0, 0], ["Sr", "6c", 0, 0, 0.1401], ["Pd", "3b", 0, 0, 0.5], ["Pd", "6c", 0, 0, 0.3324], ["Pd", "18h", 0.1659, 0.8341, 0.2493]]}}, "values": {"formation_energy_eV_per_atom": -0.534, "energy_above_hull_meV_per_atom": 0, "cohesive_energy_eV_per_atom": 4.08, "band_gap_eV": 0.0, "states_at_fermi_level_per_eV_per_atom": 0.84, "unenhanced_sommerfeld_coefficient_mJ_per_K2_per_mol_of_atoms": 1.97, "density_g_per_cm3": 8.93, "volume_Å3_per_atom": 19.69, "magnetic_order": "none", "dimensions_of_bonding": 3, "is_polar": false, "nearest_neighbours_Å": {"Pd–Pd": 2.74, "Sr–Pd": 3.14, "Ba–Pd": 3.19}, "neighbours": {"Ba": "18 Pd (6 at 3.19 and 12 at 3.56 Å) and 2 Sr at 3.76 Å", "Sr": "12 Pd (6 at 3.14, 3 at 3.27 and 3 at 3.34 Å), 3 Sr at 3.49 Å and 1 Ba at 3.76 Å", "Pd1": "6 Pd at 2.74 Å and 6 Sr at 3.27 Å [icosahedron]", "Pd2": "9 Pd (3 at 2.74, 3 at 2.79 and 3 at 3.19 Å) and 3 Ba at 3.19 Å", "Pd3": "7 Pd at 2.74 to 2.79 Å, 3 Sr (2 at 3.14 and 1 at 3.34 Å) and 2 Ba at 3.56 Å [icosahedron]"}, "lowest_mixture_of_other_formulas": [{"formula": "SrPd3", "space_group": "R-3m", "share_of_atoms": 0.667, "formation_energy_eV_per_atom": -0.54, "structure_is_from": "Alexandria"}, {"formula": "BaPd3", "space_group": "R-3m", "share_of_atoms": 0.333, "formation_energy_eV_per_atom": -0.511, "structure_is_from": "OQMD"}], "energy_above_that_mixture_meV_per_atom": -4}, "notes_on_the_results": {"notes": ["The relaxed crystal is itself among the listed phases, one from OQMD.", "No lower state came from starting with parallel or opposed spins."]}, "run_times": {"relaxation_and_ground_state": ["The learned potential PET-MAD, first guess at the structure, which DFT may not use (12 atoms): 15 s on 4 vCPUs (AMD EPYC).", "r²SCAN single point, 10 runs (12 atoms): from 12 s (49 k-points, spin-polarised) to 39 s (196 k-points, spin-polarised, light settings) on 4 vCPUs (AMD EPYC), summing to 4.8 min.", "r²SCAN single point, 2 runs (12 atoms, 196 k-points, spin-polarised, light settings): 34 to 42 s each on 16 vCPUs (AMD EPYC).", "r²SCAN relaxation, 2 runs (12 atoms, 4 steps): 9 s (392 k-points) and 10 s (196 k-points) on 16 vCPUs (AMD EPYC).", "r²SCAN single point with band energies (12 atoms, 196 k-points, bands at 98 k-points): 13 s on 16 vCPUs (AMD EPYC).", "Together these used 49 vCPU-minutes."]}}